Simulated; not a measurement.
{"formula": "C11H15NO2", "space_group": "P2_1", "property": "spin–orbit splittings at the band edges", "method": {"name": "r²SCAN with spin–orbit coupling", "program": "dft", "known_error": "In our tests on 11 semiconductors with no atom heavier than tellurium, r²SCAN's split-off energies were typically 5% under the measured ones (in Carrier and Wei, arXiv:cond-mat/0403409), while its gaps are usually too narrow, and its spin splittings have had only one test against measurement (Sakano et al., arXiv:1205.3005)."}, "notes": ["The bands, and so the gap, were made self-consistent with spin–orbit coupling, with no atom moved.", "Coordinates of k are in the reciprocal axes of the conventional cell.", "The remaining notes are on the crystal's structure and ground state.", "In a crystal of molecules, the gap in r²SCAN+rVV10 was typically 35 to 45% narrower than by G₀W₀ in our tests."], "values": {"r²SCAN_gap_without_the_coupling_eV": 3.43, "r²SCAN_gap_with_the_coupling_eV": 3.43, "valence_top_at": "zone-boundary point k = (0.5, 0, −0.5)", "conduction_bottom_at": "zone-boundary point k = (0.5, 0, −0.5)", "valence_spin_splitting_meV": 0, "valence_spin_splitting_coefficient_α_eV_Å": "under 0.05", "conduction_spin_splitting_meV": 0, "conduction_spin_splitting_coefficient_α_eV_Å": "under 0.05"}, "structure": {"cell": {"a": 5.741, "b": 6.615, "c": 12.637, "beta": 98.27}, "sites": [["C", "2a", 0.038, 0, 0.3858], ["C", "2a", 0.0404, 0.2242, 0.1147], ["C", "2a", 0.0354, 0.608, 0.7089], ["C", "2a", 0.0976, 0.4971, 0.5322], ["C", "2a", 0.2228, 0.7517, 0.9131], ["C", "2a", 0.2471, 0.7199, 0.7186], ["C", "2a", 0.2674, 0.0691, 0.8019], ["C", "2a", 0.3113, 0.6002, 0.5428], ["C", "2a", 0.3251, 0.8429, 0.8181], ["C", "2a", 0.3826, 0.7099, 0.6355], ["C", "2a", 0.4079, 0.169, 0.7235], ["H", "2a", 0.0372, 0.4111, 0.4604], ["H", "2a", 0.1116, 0.1574, 0.0473], ["H", "2a", 0.0784, 0.0873, 0.7729], ["H", "2a", 0.119, 0.3757, 0.1281], ["H", "2a", 0.2018, 0.9156, 0.3933], ["H", "2a", 0.2565, 0.0389, 0.2235], ["H", "2a", 0.2553, 0.8517, 0.9825], ["H", "2a", 0.3, 0.31, 0.8997], ["H", "2a", 0.3803, 0.3321, 0.7236], ["H", "2a", 0.3506, 0.1158, 0.6423], ["H", "2a", 0.4212, 0.5959, 0.4801], ["H", "2a", 0.404, 0.6374, 0.2544], ["H", "2a", 0.4607, 0.587, 0.9993], ["H", "2a", 0.4508, 0.2903, 0.3558], ["H", "2a", 0.5171, 0.8337, 0.8375], ["O", "2a", 0.3187, 0.1625, 0.9048], ["O", "2a", 0.3314, 0.561, 0.9408], ["N", "2a", 0.0914, 0.0938, 0.2069]], "relaxed_in": "r²SCAN+rVV10", "starting_structure": "a measured one from the Crystallography Open Database"}, "ground_state": {"method": "r²SCAN+rVV10", "program": "dft", "energy_above_hull_meV_per_atom": 141, "magnetic_order": "none"}, "notes_on_the_results": {"notes": ["Without the coupling, neither edge is a threefold level that lies clear of the other bands, so no split-off energy is given.", "Spins at the valence edge: the band's two branches lie within 1 meV of each other. Near the zone-boundary point k = (0.5, 0, −0.5) they have no splitting that is linear in k, or one with a coefficient under 0.05 eV Å.", "Spins at the conduction edge: the band's two branches lie within 1 meV of each other. Near the zone-boundary point k = (0.5, 0, −0.5) they have no splitting that is linear in k, or one with a coefficient under 0.05 eV Å."]}, "run_times": {"this_property": ["r²SCAN single point, 2 runs (58 atoms): 7 s (24 k-points) and 15 s (96 k-points) on 16 vCPUs (AMD EPYC).", "r²SCAN single point with band energies, 2 runs (58 atoms, 24 k-points): 13 s (bands at 17 k-points) and 28 s (bands at 75 k-points) on 16 vCPUs (AMD EPYC).", "r²SCAN+SOC single point with band energies (58 atoms, 24 k-points, with a search for the band edges over many further k-points): 91 s on 16 vCPUs (AMD EPYC).", "Together these used 41 vCPU-minutes."]}}